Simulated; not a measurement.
{"formula": "Mg3AsN", "space_group": "P4/mbm", "property": "large polarons", "method": {"name": "r²SCAN, by Fröhlich's model and Feynman's solution of it, from the band masses, the Born charges and the vibrations at Γ", "program": "dft", "known_error": "In our tests on six simple semiconductors and halides, the electrons' coupling lay within 20% of the value that follows from measurements in five (listed by Devreese, arXiv:cond-mat/0004497) and was half of it in CuCl (whose measured phonon we took from memory), and holes, edges of d or f bands and compounds of Pb, Bi or Po weren't tested."}, "notes": ["Spin–orbit coupling is left out. Where an edge is made of the levels of As, other than s levels, it can change that carrier's mass severalfold, and the other values change with the mass.", "Masses are in electron masses, at the polar phonons' energy from each band edge, and α is the Fröhlich coupling. The model leaves out short-range forces, which can trap a carrier whatever its α.", "The remaining notes are on the crystal's structure and ground state.", "The gap in r²SCAN is typically 20 to 30% too narrow, by our tests."], "structure": {"cell": {"a": 5.942, "c": 4.213}, "sites": [["Mg", "2a", 0, 0, 0], ["Mg", "4h", 0.2289, 0.7289, 0.5], ["As", "2d", 0, 0.5, 0], ["N", "2b", 0, 0, 0.5]], "relaxed_in": "r²SCAN", "starting_structure": "a calculated one from the Open Quantum Materials Database"}, "values": {"electron_frohlich_coupling": 0.86, "electron_polaron_binding_meV": 38, "electron_polaron_mass_m_e": 0.36, "hole_frohlich_coupling": 1.01, "hole_polaron_binding_meV": 45, "hole_polaron_mass_m_e": 0.58, "mean_longitudinal_polar_phonon_meV": 43}, "ground_state": {"method": "r²SCAN", "program": "dft", "energy_above_hull_meV_per_atom": 0, "magnetic_order": "none"}, "notes_on_the_results": {"notes": ["ε∞ is 8.57 and ε₀ is 29.2, and 1/ε∞ − 1/ε₀, as a mean over directions, is 0.0824. The longitudinal polar modes that screen most lie between 27 and 77 meV.", "Electrons, at Γ: the conductivity mass is 0.31, and α uses ⟨√m⟩² = 0.33, over 2 bands. Summed over the polar modes, α is 0.86, and with a mean phonon of 43 meV the length √(ħ/2mω) is 16.4 Å. The polaron is bound by 37.8 meV, and its mass is 0.36. By direction and band, the masses run from about 0.14 to 1.0 or more, so one mass stands for them only roughly. Another valley at A, 0.05 eV further from the gap, is left out.", "Holes, at Γ: the conductivity mass is 0.47, and α uses ⟨√m⟩² = 0.46, over 2 bands. Summed over the polar modes, α is 1.01, and with a mean phonon of 44 meV the length √(ħ/2mω) is 13.8 Å. The polaron is bound by 44.7 meV, and its mass is 0.58. With the band's anisotropy, the coupling is taken to add to the polaron's mass as α = 1.19 would in a round band. By direction and band, the masses run from about 0.11 to 0.99 or more, so one mass stands for them only roughly."]}, "run_times": {"this_property": ["r²SCAN DFPT Γ-point phonons, permittivity and Born charges with their ground state (10 atoms, 175 k-points, further k-points of its own for the field's response): 43 s on 16 vCPUs (Intel Xeon).", "r²SCAN single point with band energies, 4 runs (10 atoms, 72 k-points): from 3 s (bands at 3 k-points) to 5 s (bands at 49 k-points) on 4 vCPUs (AMD EPYC), summing to 14 s.", "Together these used 12 vCPU-minutes."]}}